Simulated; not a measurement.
{"formula": "ZnSnP2O7", "space_group": "P-1", "property": "large polarons", "method": {"name": "r²SCAN, by Fröhlich's model and Feynman's solution of it, from the band masses, the Born charges and the vibrations at Γ", "program": "dft", "known_error": "In our tests on six simple semiconductors and halides, the electrons' coupling lay within 20% of the value that follows from measurements in five (listed by Devreese, arXiv:cond-mat/0004497) and was half of it in CuCl (whose measured phonon we took from memory), and holes, edges of d or f bands and compounds of Pb, Bi or Po weren't tested."}, "notes": ["Spin–orbit coupling is left out. Where an edge is made of the levels of Sn, other than s levels, it can change that carrier's mass severalfold, and the other values change with the mass.", "Masses are in electron masses, at the polar phonons' energy from each band edge, and α is the Fröhlich coupling. The model leaves out short-range forces, which can trap a carrier whatever its α.", "Here k is in the reciprocal vectors of the cell that is given.", "The remaining notes are on the crystal's structure and ground state.", "The gap in r²SCAN is typically 20 to 30% too narrow, by our tests."], "caution": "The crystal's structure or ground state is in some doubt; see the notes after the results.", "structure": {"cell": {"a": 6.816, "b": 6.854, "c": 7.269, "alpha": 70.4, "beta": 85.64, "gamma": 73.87}, "sites": [["Zn", "2i", 0.2106, 0.4609, 0.0798], ["Sn", "2i", 0.268, 0.7786, 0.4065], ["P", "2i", 0.1834, 0.3092, 0.7083], ["P", "2i", 0.3653, 0.8359, 0.8269], ["O", "2i", 0.033, 0.28, 0.5862], ["O", "2i", 0.0809, 0.4106, 0.8653], ["O", "2i", 0.2146, 0.834, 0.6846], ["O", "2i", 0.318, 0.0767, 0.8363], ["O", "2i", 0.3329, 0.4303, 0.5905], ["O", "2i", 0.3338, 0.6959, 0.0335], ["O", "2i", 0.413, 0.2179, 0.2352]], "relaxed_in": "r²SCAN", "starting_structure": "a calculated one from the Materials Project"}, "values": {"electron_frohlich_coupling": null, "electron_polaron_binding_meV": null, "electron_polaron_mass_m_e": null, "hole_frohlich_coupling": 4.45, "hole_polaron_binding_meV": 261, "hole_polaron_mass_m_e": 5.4, "mean_longitudinal_polar_phonon_meV": 55}, "ground_state": {"method": "r²SCAN", "program": "dft", "energy_above_hull_meV_per_atom": 39, "magnetic_order": "none"}, "notes_on_the_results": {"notes": ["ε∞ is 3.04 and ε₀ is 7.94, and 1/ε∞ − 1/ε₀, as a mean over directions, is 0.203. The longitudinal polar modes that screen most lie between 22 and 148 meV. One mean stands for them only roughly.", "Electrons, at a point near k = (0.14, 0.32, 0.13): the conductivity mass is 2.0, and α uses ⟨√m⟩² = 2.3. Summed over the polar modes, α is 5.24, and with a mean phonon of 55 meV the length √(ħ/2mω) is 5.5 Å. The polaron is bound by 310 meV, and its mass is 16. With the band's anisotropy, the coupling is taken to add to the polaron's mass as α = 6.24 would in a round band. By direction and band, the masses run from about 1.1 to 6.2 or more, so one mass stands for them only roughly. The polaron's mass is unsure, since at so strong a coupling it rises steeply with any error in α, and the carrier may trap itself. None of these numbers for the electrons counts as a value, since in r²SCAN another valley at the zone-boundary point k = (0, 0, 0.5), or a flat stretch of the band, lies within 0.05 eV of their edge, and the model leaves that out.", "Holes, at the zone-boundary point k = (0.5, 0.5, 0.5): the conductivity mass is 1.6, and α uses ⟨√m⟩² = 1.7. Summed over the polar modes, α is 4.45, and with a mean phonon of 55 meV the length √(ħ/2mω) is 6.5 Å. The polaron is bound by 261 meV, and its mass is 5.4.", "The remaining notes are on the crystal's structure and ground state.", "Another structure of this formula, one from the Materials Project in space group P2_1/c, lies 7 meV per atom below the crystal."]}, "run_times": {"this_property": ["r²SCAN DFPT Γ-point phonons, permittivity and Born charges with their ground state (22 atoms, 36 k-points, further k-points of its own for the field's response): 89 s on 16 vCPUs (Intel Xeon).", "r²SCAN single point with band energies, 4 runs (22 atoms, 36 k-points): from 10 s (bands at 7 k-points) to 48 s (bands at 393 k-points) on 16 vCPUs (Intel Xeon), summing to 1.7 min.", "r²SCAN single point with band energies (22 atoms, 36 k-points, bands at 1 k-point): 18 s on 4 vCPUs (Intel Xeon).", "Together these used 52 vCPU-minutes."]}}